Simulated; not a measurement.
{"step": "tmm* → CH2C(CH)CH2* + H*", "abbreviations": {"tmm": "trimethylenemethane, C4H6"}, "face": "ε-TaN(10-11)", "about": "Part of a network of reactions for the thermal atomic layer deposition of TaN on itself. The slab was cut from the crystal at rev-vdW-DF2's lattice (a = 5.210, c = 2.913 Å), and is 9.2 Å thick, with its lowest 58% of atoms held and N outermost. In rev-vdW-DF2 it had the lowest surface energy of 12 endings with the film's own formula, of 4 low-index faces that aren't polar, each in its smallest cell. In rev-vdW-DF2's tests of this slab with Cl, CO and an adatom, a finer k-mesh than the energies' moved an energy of adsorption by up to 0.02 eV (0.7%), a wider cell (where the site was the same) by 0.006 eV (0.3%), and more held layers by 0.03 eV (1.1%), where the percentages are of those energies' mean size. Vibrations are taken on a rigid slab, so by the reduced mass the stretch of a bond to one of its N, other than H's, can be a quarter or more too low. The film is taken to be this form of the crystal, though it may grow in another, or be amorphous.", "method": "Plane-wave PAW DFT in our DFT code. rev-vdW-DF2 made the structures and vibrations, from starts that learned potentials proposed, and r²SCAN+rVV10, optB88-vdW and RPBE are single points on those structures. optB88-vdW is close kin to rev-vdW-DF2, so their agreement shows little, and RPBE has no dispersion, so it binds large fragments too weakly. A star marks what is adsorbed. Each fragment is alone in its cell on a clean face, where a film that grows is crowded and rough. Energies are electronic, with no zero-point energy unless they say so. The slab is Ta48N48, with its lowest 56 atoms held, in a cell of 1.12 nm² by 25 Å, with a dipole correction. Its k-mesh is 2×2 shifted for structures and 3×3 shifted for energies, which are extrapolated from a Gaussian smearing of 0.2 eV. Each energy had a search for lower electronic states. rev-vdW-DF2's also tested for a magnet, and the other methods have spin only where it found one. Wavenumbers are with the slab held still, so by the reduced mass the stretch of a bond to one of its atoms is too low, by up to about half where that atom is much the lighter. Reactants and products are each at their lowest found, and apart, from runs that aren't among those timed here. Atoms count as bonded within 1.22 times the sum of their covalent radii plus 0.1 Å, and hollows of different stacking aren't told apart.", "search": "The learned potential PET-MAD began 18 scans and 40 guesses with the bonds half made, and refined the lowest, which it also tried at 24 other places. Another learned potential climbed from 32 copies of the lowest tops. DFT tried 2 of the lowest paths, and a lower one may exist. Moves between sites and conformers are taken to be faster than the step. One calculator jumped between all these structures, which is the likely cause of any warning on its trajectory's energy.", "known_errors": ["Against 15 barriers of small molecules on Ru, Rh, Ir and NiAl, derived from measurements (three are those of functionals that match molecular beams, one of them RPBE), the mean absolute error was 0.41 eV (46% of the mean size) in rev-vdW-DF2, 0.50 (55%) in r²SCAN+rVV10, 0.35 (39%) in optB88-vdW and 0.16 (18%) in RPBE. On average rev-vdW-DF2 put the 7 from the gas 0.56 eV (77%) too low, the 5 splittings on the surface 0.29 eV (31%) too low and the 3 recombinations 0.28 eV (22%) too high. In rev-vdW-DF2, 29 differences between them of over 0.2 eV (0.87 on average) were 58% off, and 86% had the right sign. So rev-vdW-DF2 missed our pass mark (0.2 eV and 25%, with differences under 50% off and 85% right in sign). RPBE met it. Trends between faces are barely tested. No measured case had a halogen, a precursor or a large ligand, or was on Mo or a silicide.", "A random 162 steps were searched again on PET-MAD alone, about three times as hard and from another seed. In rev-vdW-DF2 its top was over 0.1 eV lower (about 14% of a typical barrier) in 24, and that much higher in 11. Only 10 of the lower ones were converged saddles that lead to the products, and those were at most 0.5 eV lower.", "As a test of the program alone, VASP made r²SCAN+rVV10 single points on the same structures for 1099 steps of smaller fragments without spin. Its barriers differed from our DFT code's by a mean 0.004 eV (0.6% of their mean size), and by at most 0.03."], "outcome": "The top is a saddle that was converged on DFT's forces, with a negative curvature along its mode. DFT relaxations from its two sides gave the structures before and after it. Those could stop at 0.05 eV/Å, so either may be a shelf and no true minimum.", "top_above_the_reactants_eV": {"rev-vdW-DF2": 0.9, "r²SCAN+rVV10": 0.96, "optB88-vdW": 0.97, "RPBE": 0.95, "range": "0.07 eV, 7% of their mean size (0.07 eV without RPBE)"}, "reaction_energy_eV": {"rev-vdW-DF2": -0.26, "r²SCAN+rVV10": -0.29, "optB88-vdW": -0.26, "RPBE": -0.18, "range": "0.11 eV, 44% of their mean size (0.03 eV without RPBE)", "signs": "agree"}, "rates": {"about": "By transition-state theory, at kT/h over the highest in free energy of the top and the two sides, with no tunnelling, diffusion or count of equivalent paths. Where two fragments meet, a constant is per site, and is to be multiplied by both coverages. The adsorbate's atoms vibrate harmonically on a rigid slab, with imaginary modes and those under 50 cm⁻¹ raised to that, which understates the entropy of what is loosely bound.", "°C": [200, 300, 400], "forward": {"rev-vdW-DF2_zero_point_change_to_the_top_eV": -0.15, "rev-vdW-DF2_prefactor_over_the_top_at_300_°C_per_s": "5.3e+12", "log10_rate_constant_per_s": {"rev-vdW-DF2": [4.7, 6.1, 7.1], "r²SCAN+rVV10": [4.1, 5.6, 6.7], "optB88-vdW": [4.0, 5.5, 6.6], "RPBE": [4.2, 5.7, 6.8], "range": [0.7, 0.6, 0.5], "range_without_RPBE": [0.7, 0.6, 0.5]}}, "backward": {"rev-vdW-DF2_zero_point_change_to_the_top_eV": -0.03, "rev-vdW-DF2_prefactor_over_the_top_at_300_°C_per_s": "8.7e+12", "log10_rate_constant_per_s": {"rev-vdW-DF2": [0.9, 3.0, 4.5], "r²SCAN+rVV10": [-0.1, 2.2, 3.8], "optB88-vdW": [0.1, 2.4, 4.0], "RPBE": [1.1, 3.2, 4.7], "range": [1.2, 1.0, 0.9], "range_without_RPBE": [1.0, 0.8, 0.7]}}}, "in_rev-vdW-DF2": {"apart": {"tmm*": "C to 2 Ta; C to 1 Ta (×3)", "CH2C(CH)CH2*": "C to 2 Ta; C to 1 Ta (×3)", "H*": "H to 2 Ta"}, "along_the_path": {"before": {"eV_against_the_top_on_the_structures_mesh": -0.91, "parting_C1–H2_Å": 1.1, "bonded": "C to 2 Ta; C to 1 Ta (×3)"}, "top": {"eV_against_the_top_on_the_structures_mesh": 0.0, "parting_C1–H2_Å": 1.57, "bonded": "C to 2 Ta; H to 1 N and 1 Ta; C to 1 Ta (×3)"}, "after": {"eV_against_the_top_on_the_structures_mesh": -0.31, "parting_C1–H2_Å": 2.49, "bonded": "C to 2 Ta; H to 1 N; C to 1 Ta (×3)"}}, "at_the_top": {"bonds_to_the_slab_Å": {"C1–Ta(s)": [2.24, 2.35], "H2–N(s)": [1.25], "H2–Ta(s)": [2.04], "C4–Ta(s)": [2.46], "C5–Ta(s)": [2.3], "C8–Ta(s)": [2.35]}, "own_bonds_Å": {"C1–C4": 1.45, "C4–C5": 1.46, "C4–C8": 1.42}, "bader_charge_e": -0.92, "bader_charges_e": {"C1": -0.68, "C4": -0.08, "C5": -0.33, "C8": -0.28}, "work_function_eV": {"clean": 4.28, "with_it": 4.17}, "d_band_centre_of_the_bonded_atoms_when_clean_eV": 0.94, "largest_move_of_a_slab_atom_Å": 0.15, "wavenumbers_cm-1": "1280i 117 169 255 345 377 406 463 588 609 640 668 778 813 881 930 973 1011 1074 1169 1303 1313 1400 1435 1536 2861 2979 3009 3022 3103", "structure_Å": "C1 0.00 0.00 0.78; H2 0.49 -1.49 0.70; H3 0.81 0.54 1.29; C4 -1.29 0.18 1.43; C5 -2.28 -0.88 1.33; H6 -1.83 -1.87 1.54; H7 -3.15 -0.74 1.98; C8 -1.61 1.50 1.83; H9 -0.79 2.15 2.18; H10 -2.60 1.73 2.22; Ta(s) 0.33 -0.88 -1.25; Ta(s) -0.98 1.76 -0.43; N(s) 0.71 -2.57 0.12; Ta(s) -3.17 -0.91 -0.78"}}, "run_times": ["a search for a fragment's poses with the learned potential PET-MAD (106 atoms): 373 s on 16 vCPUs (AMD EPYC).", "a search for a step's saddles with the learned potential PET-MAD (106 atoms): 626 s on 16 vCPUs (Intel Xeon).", "rev-vdW-DF2 search for a saddle and its ends in our DFT code, with the learned potential PET-MAD choosing the steps (106 atoms): 737 s on 16 vCPUs (AMD EPYC).", "rev-vdW-DF2 relaxation of a slab in our DFT code (96 atoms): 72 s on 16 vCPUs (AMD EPYC).", "rev-vdW-DF2 single point on a slab in our DFT code, with a search for lower electronic states, 3 runs (96 to 106 atoms): 51 to 1,028 s each on 16 vCPUs (AMD EPYC, Intel Xeon).", "r²SCAN+rVV10 single point on a slab in our DFT code, with a search for lower electronic states, 2 runs (96 to 106 atoms): 299 to 514 s each on 16 vCPUs (AMD EPYC, Intel Xeon).", "optB88-vdW single point on a slab in our DFT code, with a search for lower electronic states, 2 runs (96 to 106 atoms): 78 to 129 s each on 16 vCPUs (AMD EPYC, Intel Xeon).", "RPBE single point on a slab in our DFT code, with a search for lower electronic states, 2 runs (96 to 106 atoms): 87 to 153 s each on 16 vCPUs (AMD EPYC, Intel Xeon).", "searches for saddles and their ends with a learned potential, and not DFT (106 atoms): 23 s on one shared H100.", "rev-vdW-DF2 force constants of an adsorbate by finite differences in our DFT code, 2 runs (106 atoms): 810 to 840 s each on 16 vCPUs (AMD EPYC)."]}